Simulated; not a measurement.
{"formula": "C15H12N2OS", "space_group": "P-1", "property": "refractive index and optical absorption", "method": {"name": "r²SCAN+rVV10 by independent particles, moved to HSE06's gap, without excitons, local fields, phonons or spin–orbit coupling", "program": "dft", "known_error": "In our tests on three crystals of molecules or rare-gas atoms the refractive index was 6 to 9% too high, partly because their relaxed cells are denser than the measured ones."}, "notes": ["Local fields, which are strong in a molecule or a molecular ion, would lower the index most along its bonds, and can halve the birefringence, though they hardly changed a carbonate's.", "The onsets rest on HSE06's gap, which is too narrow in such crystals, and leave out excitons, which lower a real edge and so take back much of that error, or reverse it. In our two tests, that gap lay 0.3 and 0.4 eV above the measured edge of absorption.", "Coordinates of k are in the reciprocal axes of the conventional cell."], "caution": "The crystal's structure or ground state is in some doubt; see the notes after the results.", "structure": {"cell": {"a": 3.927, "b": 10.806, "c": 14.221, "alpha": 89.96, "beta": 86.5, "gamma": 81.23}, "sites": [["C", "2i", 0.0197, 0.2789, 0.3592], ["C", "2i", 0.0428, 0.8464, 0.6264], ["C", "2i", 0.089, 0.0604, 0.3054], ["C", "2i", 0.1154, 0.6311, 0.571], ["C", "2i", 0.1296, 0.1326, 0.945], ["C", "2i", 0.2398, 0.2361, 0.8875], ["C", "2i", 0.2151, 0.3076, 0.2753], ["C", "2i", 0.2337, 0.8766, 0.5447], ["C", "2i", 0.2705, 0.088, 0.2251], ["C", "2i", 0.2985, 0.2422, 0.7918], ["C", "2i", 0.2956, 0.6639, 0.4911], ["C", "2i", 0.2998, 0.4299, 0.2598], ["C", "2i", 0.334, 0.2114, 0.209], ["C", "2i", 0.3556, 0.7875, 0.4771], ["C", "2i", 0.4268, 0.4272, 0.8246], ["H", "2i", 0.0451, 0.9649, 0.3187], ["H", "2i", 0.078, 0.5344, 0.5795], ["H", "2i", 0.0801, 0.0575, 0.8989], ["H", "2i", 0.104, 0.8361, 0.0104], ["H", "2i", 0.2176, 0.5033, 0.3123], ["H", "2i", 0.2616, 0.1679, 0.7441], ["H", "2i", 0.3286, 0.0943, 0.9922], ["H", "2i", 0.2791, 0.9726, 0.5366], ["H", "2i", 0.3721, 0.0168, 0.1729], ["H", "2i", 0.3965, 0.5937, 0.438], ["H", "2i", 0.4593, 0.6754, 0.8688], ["H", "2i", 0.5034, 0.8103, 0.4143], ["O", "2i", 0.4862, 0.7676, 0.8703], ["N", "2i", 0.402, 0.3485, 0.7561], ["N", "2i", 0.4757, 0.4567, 0.1835], ["S", "2i", 0.3157, 0.3746, 0.9363]], "relaxed_in": "r²SCAN+rVV10", "starting_structure": "a measured one from the Crystallography Open Database"}, "values": {"refractive_index_at_long_wavelengths": 2.03, "electronic_permittivity": 4.12, "refractive_index_at_589_nm": 2.29, "refractive_index_at_589_nm_by_polarisation": {"at 30° from a": 1.6, "at 38° from c": 2.2, "at 33° from b": 2.88}, "birefringence_at_long_wavelengths": 0.807, "birefringence_at_589_nm": 1.283, "abbe_number": null, "onset_of_direct_absorption_at_1_per_μm_eV": 2.74, "onset_above_band_gap_eV": 0.38, "onset_of_direct_absorption_at_10_per_μm_eV": 2.74, "direct_absorption_at_589_nm_per_μm": 0, "efficiency_of_an_ideal_solar_cell_0.5_μm_thick_by_direct_absorption_percent": 5.2}, "ground_state": {"method": "r²SCAN+rVV10", "program": "dft", "energy_above_hull_meV_per_atom": 209, "magnetic_order": "none"}, "notes_on_the_results": {"notes": ["Every transition is moved up by 0.60 eV, which makes the least direct gap 2.74 eV, as in HSE06. The band gap in HSE06 is 2.35 eV, and without phonons nothing is absorbed between the two.", "The transition across r²SCAN+rVV10's least direct gap, at a point near k = (0.49, 0.67, 0.34), is weak: its Kane energy 2|p|²/m is 0.58 eV, as a mean over polarisations. The first transition at that point whose mean Kane energy is 1 eV or more lies 1.73 eV higher. But absorption is strong just above that gap, so the transition across the least direct gap doesn't describe the edge.", "Some polarisation reaches 1 per μm at 2.74 eV, and at 3.49 eV all of them do, a spread of 0.75 eV. The first polarisation lies at 27° from b and the last at 32° from a, 74° apart. In between, the strongest absorption falls back to 0.00 per μm, at 3.29 eV.", "Up to 10 eV, the mean ε₂, smoothed by 0.1 eV, has 6 peaks, of which the lowest in energy and the most prominent are 11 at 2.9 eV, 2.7 at 3.6 eV, 3.6 at 4.9 eV and 3.2 at 5.7 eV.", "The mean index rises by 0.5097 from 656 to 486 nm, for an Abbe number of 2.5, which doesn't count, since the crystal absorbs at or near those wavelengths.", "Sunlight (AM1.5G) offers 8.1 mA/cm² above the band gap of 2.35 eV, of which a film 500 nm thick on a mirror, with no reflection at its front, absorbs 2.8 by direct transitions. With only the radiative loss of a perfect absorber with that gap, a film's efficiency would be 5.2%. With so indirect a gap a real film also absorbs with a phonon's help, as silicon does, and could be far more efficient.", "The remaining notes are on the crystal's structure and ground state.", "Its volume ends 7% smaller than in the measured structure from which it began. The calculation leaves out thermal and zero-point expansion.", "In our tests on crystals of molecules, so narrow a gap in r²SCAN+rVV10 was typically 25 to 40% narrower than HSE06's, which may itself be too narrow."]}, "run_times": {"this_property": ["HSE06 single point with band energies (62 atoms, 20 k-points, bands at 5 k-points): 56 s on 32 vCPUs (Intel Xeon).", "r²SCAN+rVV10 single point with independent-particle optics (62 atoms, 28 k-points, 241 bands, k·p interpolation between the k-points): 74 s on 16 vCPUs (Intel Xeon).", "r²SCAN+rVV10 single point with independent-particle optics (62 atoms, 28 k-points, 1 k-point for the optics, 80 empty bands): 30 s on 16 vCPUs (Intel Xeon).", "Together these used 58 vCPU-minutes."]}}